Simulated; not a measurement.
{"material": "amorphous In₈₁Zn₁₉ oxide", "family": "amorphous oxide semiconductors", "design": {"base": "In", "second": "Zn", "second_percent": 19, "third": null, "third_percent": 0, "fourth": null, "fourth_percent": 0}, "nominal_atomic_percent": {"In": 33.68, "O": 58.42, "Zn": 7.9}, "method": "One cell of this glass, which learned potentials quenched from the melt and DFT then relaxed. One cell's values scatter about the glass's. Springs kept the hot anions from pairing. So fast a quench leaves more disorder than a real glass has, and the composition may really crystallise or unmix. VASP then calculated the cells in r²SCAN+rVV10 at one k-point, without spin. A cell counts as relaxed if no force is over 0.15 eV/Å. A learned potential proposes how the ions follow a strain or a field, and directions in which it slides are pinned. That can leave one cell's modulus a fifth too high. The moduli are Voigt's averages, an upper bound. Neighbours are counted within 1.32 times the cation's usual distance to its three nearest anions, and their means are over the cations. The mean bond length averages each kind of bond's median. The formation energy is from the elements' crystals and molecules, whose runs had their own cutoff and k-meshes, with no correction. The electrons' responses are plain r²SCAN's. The spectrum is of independent electrons on a finer mesh, with the empty bands raised by HSE06's shift. Tauc's line is fitted where α is 30,000 to 200,000 per cm, and no gap is given where it ends well below the cells' lowest transitions. The index is at 633 nm, from ε∞ in a finite field, with that spectrum's dispersion.", "check_against_measurements": {"summary": "Against measurements on dense films and bulk glasses of oxides and oxynitrides, this method's mean error, and its root-mean-square error in a change, were: density 1% low and 5% (45 cases); Young's modulus 18% low and 21% (29 cases); index 1% high and 3% (34 cases); dielectric constant κ 3% low and 37% (76 cases); Tauc gap 13% low and 23% (31 cases, and 1 with no value). Over amorphous materials of all sorts, they were 1% high and 2% for 50 bond lengths, and 1% high and 13% for 53 coordination numbers. No formation energy or thermal conductivity was compared.", "properties": {"density": {"bar": "met", "least_change_taken_as_resolved": "12%"}, "Young's modulus": {"bar": "missed, with an error in a change of 21% (23% among films), against a bar of 11% and 64% for predicting no change", "least_change_taken_as_resolved": "26%"}, "refractive index": {"bar": "missed, with an error in a change of 4.1% among films, against a bar of 3.5% and 19% for predicting no change", "least_change_taken_as_resolved": "7%"}, "dielectric constant κ": {"bar": "missed, with an error in a change of 37% (45% among films), against a bar of 15% and 90% for predicting no change", "least_change_taken_as_resolved": "57%"}, "mean bond length": {"bar": "missed, with an error in a change of 2.7% among films, against a bar of 2% and 22% for predicting no change", "least_change_taken_as_resolved": "4%"}, "mean coordination number": {"bar": "missed, with an error in a change of 13% (15% among films), against a bar of 10% and 69% for predicting no change", "least_change_taken_as_resolved": "17%"}}}, "atoms_in_the_cell": {"In": 34, "O": 59, "Zn": 8}, "density_g_per_cm3": 6.644, "youngs_modulus_gpa": 115.255, "mean_coordination": 5.31, "mean_bond_length_angstrom": 2.134, "formation_energy_ev_per_atom": -1.749, "bulk_modulus_gpa": 111.387, "shear_modulus_gpa": 43.409, "failures": [], "structure_from_the_learned_potential": {"cubic_cell_side_angstrom": 11.058, "positions_angstrom": {"In": [[7.085, 8.221, 8.579], [1.584, 10.046, 9.536], [2.839, 0.358, 1.032], [9.569, 0.146, 1.807], [3.333, 2.459, 3.533], [3.775, 5.448, 5.84], [4.594, 10.513, 5.51], [6.502, 7.869, 5.379], [1.328, 7.577, 1.169], [9.293, 6.283, 1.99], [9.966, 8.522, 4.137], [0.393, 2.907, 2.062], [1.749, 0.762, 6.897], [8.653, 3.278, 4.302], [4.498, 2.529, 7.026], [3.983, 5.786, 9.082], [9.579, 2.725, 7.416], [10.472, 9.354, 7.222], [10.169, 0.595, 4.986], [3.996, 8.06, 3.202], [8.343, 3.07, 1.266], [6.572, 5.936, 0.012], [9.591, 5.137, 9.772], [7.106, 8.909, 2.456], [1.664, 3.049, 9.63], [5.999, 4.756, 3.424], [9.629, 8.43, 10.598], [6.919, 2.733, 9.459], [1.797, 10.448, 3.837], [7.481, 0.172, 6.789], [4.568, 8.525, 10.85], [9.202, 6.079, 6.298], [3.314, 5.057, 1.029], [1.204, 6.376, 7.649]], "O": [[10.585, 3.099, 9.237], [1.656, 5.472, 5.732], [4.944, 4.614, 7.513], [9.003, 9.044, 8.64], [8.138, 6.905, 10.057], [2.636, 6.521, 2.544], [8.544, 1.774, 5.831], [7.059, 2.864, 2.91], [5.625, 9.289, 4.032], [8.898, 8.342, 1.545], [9.893, 1.78, 3.332], [1.542, 1.01, 10.502], [7.922, 4.235, 10.685], [6.191, 9.845, 9.805], [5.716, 1.055, 6.101], [8.191, 1.127, 8.568], [10.535, 7.616, 5.904], [2.56, 2.421, 7.81], [1.671, 1.205, 2.577], [0.712, 10.372, 5.697], [7.329, 6.775, 6.97], [5.452, 7.973, 1.556], [0.563, 9.015, 11.006], [7.084, 1.626, 0.227], [10.085, 1.971, 0.728], [7.337, 4.786, 5.042], [1.217, 8.484, 8.057], [0.003, 7.056, 2.987], [0.213, 2.036, 6.188], [7.22, 5.714, 1.961], [9.952, 4.264, 5.71], [9.681, 4.273, 2.476], [1.487, 3.805, 3.621], [3.394, 10.471, 7.559], [6.236, 9.402, 6.852], [8.076, 7.68, 4.02], [5.021, 6.524, 4.499], [4.221, 3.522, 5.167], [7.984, 3.983, 8.061], [1.777, 3.714, 0.598], [2.996, 0.831, 5.002], [3.385, 6.93, 7.316], [3.09, 9.002, 4.945], [7.595, 10.903, 2.418], [3.031, 6.987, 10.947], [9.403, 10.616, 10.873], [10.73, 10.204, 3.246], [5.5, 7.181, 9.544], [4.898, 4.73, 10.687], [9.003, 10.073, 5.778], [10.301, 5.979, 8.077], [2.068, 5.011, 8.969], [2.6, 9.416, 2.132], [3.506, 10.224, 10.42], [4.378, 1.057, 2.234], [5.195, 1.797, 8.872], [0.199, 0.052, 8.348], [10.552, 6.363, 0.223], [4.319, 4.06, 2.505]], "Zn": [[4.759, 10.985, 8.962], [6.729, 4.826, 6.885], [1.279, 5.802, 3.787], [0.785, 3.701, 5.449], [6.237, 1.193, 2.051], [2.785, 8.714, 6.857], [7.646, 0.005, 10.222], [10.475, 1.071, 9.999]]}}, "structure_relaxed_by_dft": {"cubic_cell_side_angstrom": 11.031, "positions_angstrom": {"In": [[7.063, 8.197, 8.562], [1.575, 10.029, 9.516], [2.828, 0.353, 1.026], [9.552, 0.146, 1.791], [3.322, 2.458, 3.518], [3.767, 5.437, 5.826], [4.593, 10.484, 5.494], [6.486, 7.844, 5.363], [1.324, 7.553, 1.166], [9.263, 6.272, 1.997], [9.946, 8.511, 4.124], [0.385, 2.899, 2.055], [1.745, 0.76, 6.879], [8.637, 3.282, 4.297], [4.496, 2.516, 6.985], [3.966, 5.762, 9.062], [9.551, 2.732, 7.398], [10.444, 9.326, 7.201], [10.139, 0.596, 4.967], [3.983, 8.029, 3.189], [8.313, 3.069, 1.272], [6.544, 5.928, 0.032], [9.569, 5.132, 9.75], [7.087, 8.885, 2.449], [1.652, 3.042, 9.607], [5.97, 4.726, 3.436], [9.606, 8.414, 10.572], [6.894, 2.748, 9.449], [1.797, 10.424, 3.823], [7.464, 0.177, 6.781], [4.559, 8.501, 10.818], [9.171, 6.068, 6.26], [3.307, 5.038, 1.02], [1.187, 6.363, 7.624]], "O": [[10.559, 3.112, 9.21], [1.654, 5.452, 5.719], [4.923, 4.588, 7.504], [8.978, 9.016, 8.608], [8.114, 6.903, 10.057], [2.638, 6.49, 2.542], [8.52, 1.772, 5.816], [7.038, 2.856, 2.926], [5.613, 9.262, 4.01], [8.887, 8.334, 1.555], [9.867, 1.784, 3.318], [1.546, 1.012, 10.469], [7.902, 4.239, 10.671], [6.17, 9.807, 9.791], [5.723, 1.064, 6.048], [8.185, 1.139, 8.559], [10.528, 7.593, 5.885], [2.568, 2.415, 7.792], [1.656, 1.196, 2.565], [0.706, 10.333, 5.679], [7.313, 6.771, 6.961], [5.448, 7.921, 1.543], [0.56, 9.008, 10.992], [7.047, 1.632, 0.24], [10.049, 1.975, 0.709], [7.336, 4.805, 5.039], [1.212, 8.462, 8.055], [0.008, 7.043, 2.98], [0.213, 2.023, 6.178], [7.198, 5.687, 1.976], [9.94, 4.253, 5.698], [9.663, 4.269, 2.481], [1.496, 3.789, 3.612], [3.391, 10.448, 7.526], [6.208, 9.386, 6.832], [8.066, 7.636, 4.015], [5.007, 6.508, 4.485], [4.256, 3.529, 5.124], [7.964, 3.99, 8.052], [1.771, 3.698, 0.599], [2.994, 0.842, 4.996], [3.382, 6.913, 7.301], [3.08, 8.978, 4.923], [7.586, 10.876, 2.426], [3.025, 6.966, 10.918], [9.364, 10.58, 10.841], [10.714, 10.184, 3.225], [5.48, 7.152, 9.513], [4.895, 4.684, 10.651], [8.965, 10.04, 5.753], [10.258, 5.972, 8.049], [2.046, 4.999, 8.947], [2.599, 9.381, 2.114], [3.502, 10.198, 10.392], [4.36, 1.023, 2.251], [5.209, 1.778, 8.819], [0.187, 0.057, 8.316], [10.536, 6.35, 0.232], [4.326, 4.017, 2.46]], "Zn": [[4.744, 10.953, 8.938], [6.703, 4.83, 6.878], [1.268, 5.783, 3.779], [0.799, 3.68, 5.443], [6.217, 1.193, 2.07], [2.776, 8.687, 6.837], [7.603, 0.012, 10.222], [10.407, 1.066, 9.944]]}}, "run_times": ["melt and quench on the learned potential PET-MAD-S 1.6, 3 runs (101 atoms): 2,633 to 3,826 s each on 16 vCPUs (Intel Xeon).", "r²SCAN+rVV10 relaxation in VASP, 6 runs (101 atoms): 824 to 5,375 s each on 16 vCPUs (AMD EPYC, Intel Xeon).", "r²SCAN response to a field in VASP, 4 runs (101 atoms): 1,650 to 4,430 s each on 16 vCPUs (AMD EPYC, Intel Xeon).", "r²SCAN+rVV10 force constants in VASP, 4 runs (101 atoms): 1,445 to 3,856 s each on 16 vCPUs (AMD EPYC, Intel Xeon).", "r²SCAN+rVV10 elastic constants in VASP, 6 runs (101 atoms): 2,048 to 9,683 s each on 16 vCPUs (AMD EPYC, Intel Xeon).", "HSE06 levels in VASP, 4 runs (101 atoms): 253 to 459 s each on 16 vCPUs (AMD EPYC, Intel Xeon).", "r²SCAN optical spectrum in VASP, 4 runs (101 atoms): 1,315 to 1,979 s each on 16 vCPUs (AMD EPYC, Intel Xeon).", "melt and quench on the learned potential PET-MAD-S 1.6 (with VASP's single points, to correct its pressure), 3 runs (101 atoms): 2,570 to 6,043 s each on 16 vCPUs (AMD EPYC, Intel Xeon)."]}